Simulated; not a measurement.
{"formula": "In3AlAs4", "space_group": "P-43m", "property": "point defect", "of": {"defect": "Pm on In's site"}, "method": {"name": "HSE06 supercell at one k-point, with the atoms relaxed from where r²SCAN+rVV10 left them after a search in PBEsol, and corrected for its size, with r²SCAN+rVV10's changes of energy in a larger supercell of 96 atoms, with the 4f electrons of Pm held in the core, as many as Pm³⁺ has", "program": "VASP 6.6.1, with our DFT code for the band gap and the permittivities, and pydefect 0.10.1 for the correction", "known_error": "This sort of defect wasn't checked systematically, but donors' levels deeper than 0.1 eV were 0.3 eV from measured ones on average, and anion vacancies' 0.5 eV; any level at which the 4f shell of Pm gains or loses an electron is missing, and so is any charge that needs one; those tests had no larger supercell and no relaxation in the hybrid."}, "notes": ["Charges from +2 to −4 were calculated, in a supercell of 48 atoms whose images lie 10.3 Å apart. There, at one mean-value k-point, away from Γ, VASP relaxed 25 defect structures with PBEsol, and then, with r²SCAN+rVV10, the best at each charge that the defect held. A relaxation stops, often at its first step in the second functional, once it is predicted to gain under 4 meV more in the first or 8 meV in the second, and that gain is counted. One that runs out of steps may have up to 50 meV left. The size correction (after Kumagai and Oba) uses a static permittivity of 13.6.", "The 4f electrons of Pm are held in the core, so any band edge, level or trapping that they would bring is left out.", "An electron that might trap itself beside it wasn't sought. Only the nearest neighbours are listed, so longer bonds may be left out."], "caution": "The crystal's structure or ground state is in some doubt; see the notes after the results.", "structure": {"cell": {"a": 5.972}, "sites": [["In", "3c", 0, 0.5, 0.5], ["Al", "1a", 0, 0, 0], ["As", "4e", 0.2391, 0.2391, 0.2391]], "relaxed_in": "r²SCAN+rVV10", "starting_structure": "an ordered model of a disordered alloy, made by putting other elements into a structure from the Materials Project or the Crystallography Open Database and relaxing it with the learned potential PET-OMat"}, "values": {"host_band_gap_eV": 1.03, "stable_charges": [0], "transition_levels": []}, "ground_state": {"method": "r²SCAN+rVV10", "program": "our DFT code", "energy_above_hull_meV_per_atom": 8, "magnetic_order": "none"}, "notes_on_the_results": {"notes": ["VASP then relaxed the perfect cell and seven of the defect's structures in HSE06, on the same lattice but without dispersion forces. The perfect cell's atoms hardly moved. The valence-band top is the perfect cell's highest level, moved by r²SCAN's step from its k-point to the true top, and the gap of 1.0 eV is HSE06's by our DFT code.", "With r²SCAN+rVV10, VASP also relaxed the states that are stable or nearly so in a larger supercell, of 96 atoms whose images lie 14.6 Å apart, and corrected them likewise. That changed their energies by +0.02 eV at 0. HSE06 wasn't run in that cell, and its energies at those charges are given the same changes.", "The defect is neutral at every Fermi level, with no level found in the gap. No positive state was found to be stable in the gap (though the crossing (+1/0) lies only 0.32 eV inside the valence band). No negative state was found to be stable in the gap.", "Counting from the valence-band top, the study from r²SCAN+rVV10's energies, in the same gap, has no level in the gap.", "At a charge of 0, it has 4 As at 2.77 Å, where In had 4 As at 2.63 Å.", "The defect's own relaxation in HSE06 gained 0.01 eV at +2, 0.01 eV at +1, 0.01 eV at 0, 0.01 eV at −1, 0.01 eV at −2, 0.02 eV at −3 and 0.02 eV at −4.", "The remaining notes are on the crystal's structure and ground state.", "At its size, the gap in r²SCAN+rVV10 is typically 20 to 40% too narrow, by our tests, and can be under half the real one."]}, "run_times": {"this_property": ["Our DFT code, r²SCAN single point, 2 runs (8 atoms): 5 s (54 k-points) and 7 s (256 k-points) on 4 vCPUs (AMD EPYC).", "Our DFT code, r²SCAN single point with band energies, 3 runs (8 atoms): from 3 s (5×5×5 k-mesh, bands at 4 k-points) to 12 s (108 k-points, bands at 51 k-points) on 4 vCPUs (AMD EPYC), summing to 20 s.", "Our DFT code, HSE06 single point (8 atoms, 5×5×5 k-mesh): 27 s on 16 vCPUs (AMD EPYC).", "Our DFT code, r²SCAN DFPT Γ-point phonons, permittivity and Born charges with their ground state (8 atoms, 256 k-points, 256-point k-mesh for the density and further k-points of its own for the field's response): 51 s on 16 vCPUs (AMD EPYC).", "pydefect, finite-size charge corrections, 37 runs: 2 s each on 4 vCPUs (AMD EPYC), summing to 74 s.", "Its runs, timed or not, include those on the perfect crystal, and the semilocal search for the defect's structures."]}}